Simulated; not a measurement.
{"formula": "InN", "space_group": "P6_3mc", "property": "a structure, formation energy and energy above competing phases from up to four learned potentials", "method": {"name": "a look by learned potentials, starting from the crystal as relaxed in r²SCAN", "program": "UPET 0.3.1; MACE 0.3.16; ASE 3.30", "run_in": "the learned potential PET-MAD", "as_run": ["Learned potentials relaxed the crystal again, with its symmetry kept, so the structure and all values here come from their relaxations and not from DFT's. They give no moments and no gap. This is PET-MAD's structure."], "in_general": "Up to four learned potentials, and not DFT, relax the crystal, its elements and its likeliest competing phases: PET-MAD 1.6 and PET-OMATPES, which learned r²SCAN, and PET-OMat and MACE-MPA-0, which learned PBE. The first that suits it gives the values. None has dispersion or tells magnetic orders apart. For nine in ten dense, nonmagnetic crystals, volume was within 1% of r²SCAN's, and energy above competing phases within 25 meV per atom. ASE relaxes each structure, and our own scripts compare their energies. A gas is taken as a solid, with a fixed correction to r²SCAN's gas in the potentials that learned that functional."}, "notes": ["potential | learned from | space group | volume (Å³ per atom) | formation energy (eV per atom) | height above the lowest mixture (meV per atom) | height above the formula's lowest other listed structure (meV per atom)", "Fixed settings of the potentials' relaxations of a crystal and its competing phases, unless a run says otherwise: BFGS moves the atoms and the cell together, in steps of up to 0.15 Å, until the forces are under 0.003 eV/Å or ten energies in a row lie within 0.04 meV per atom. It stops after 300 steps, or fewer in a cell of over 20 atoms, and has then settled only if its energy moved by under 2 meV per atom in the last fifth of those steps."], "structure": {"cell": {"a": 3.548, "c": 5.722}, "sites": [["In", "2b", "1/3", "2/3", 0], ["N", "2b", "1/3", "2/3", 0.3794]], "relaxed_in": "r²SCAN", "starting_structure": "a measured one from the Crystallography Open Database"}, "values": {"volume_in_a_learned_potential_at_its_own_relaxed_structure_in_Å³_per_atom": 15.55, "formation_energy_in_a_learned_potential_at_its_own_relaxed_structures_in_eV_per_atom": -0.097, "energy_above_competing_phases_in_a_learned_potential_at_its_own_relaxed_structures_in_meV_per_atom": -89}, "notes_on_the_results": {"notes": ["Learned potentials relaxed the crystal again, with its symmetry kept, so the structure and all values here come from their relaxations and not from DFT's. They give no moments and no gap. This is PET-MAD's structure.", "Relaxed InN: space group P6_3mc, 4 atoms in the primitive cell, 15.55 Å³ per atom, 6.88 g/cm³", "{\"group\": \"P6_3mc\", \"cell\": {\"a\": 3.546, \"c\": 5.71}, \"sites\": [[\"In\", \"2b\", \"1/3\", \"2/3\", 0], [\"N\", \"2b\", \"1/3\", \"2/3\", 0.3798]]}", "Neighbours: In has 4 N (3 at 2.16 and 1 at 2.17 Å) [InN₄ tetrahedron]. N has 4 In (3 at 2.16 and 1 at 2.17 Å). The shortest In–In distance is 3.51 Å.", "PET-MAD | r²SCAN | P6_3mc | 15.55 | −0.097 | −89 | −14", "PET-OMATPES | r²SCAN | P6_3mc | 15.65 | −0.081 | −73 | −14", "PET-OMat | PBE | P6_3mc | 16.09 | 0.090 | 90 | −5", "MACE-MPA-0 | PBE | P6_3mc | 16.17 | 0.087 | 87 | −24", "Each potential's energies are on its own scale. It relaxed the elements too, and the listed phase that was likeliest to compete: one other structure of this formula. In PET-MAD the energy above these competing phases is −89 meV per atom, which is the height above the mixture.", "In PET-MAD, PET-OMATPES and PET-OMat, the lowest mixture is 50% elemental In (space group I4/mmm) and 50% elemental N (based on a solid in space group Pa-3, relaxed from P2_13), by atoms. In MACE-MPA-0, it is 50% elemental In (space group Fm-3m, relaxed from I4/mmm) and 50% elemental N (based on a solid in space group Pa-3, relaxed from P2_13), by atoms. In each potential, the formula's lowest other listed structure is InN (from the Materials Project, space group F-43m).", "Relaxing the crystal took 4 steps in PET-MAD, 7 steps in PET-OMATPES (from PET-MAD's result), 7 steps in PET-OMat and 3 steps in MACE-MPA-0."]}, "run_times": {"this_calculation": ["The learned potentials MACE-MPA-0, PET-MAD, PET-OMat and PET-OMATPES, relaxation in each, 6 runs: from 15 s (4 atoms) to 29 s (1 atom) on 4 vCPUs, summing to 2.3 min."]}}